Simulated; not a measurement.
{"formula": "LaFe2Ga8", "space_group": "Pbam", "property": "a calculation that gave no result", "of": {"calculation": "a core-hole calculation", "settings": {"element": "La"}}, "method": {"name": "a core-hole calculation in r²SCAN, for the crystal as relaxed in r²SCAN", "program": "VASP 6.6.1"}, "notes": ["The remaining notes are on the crystal's structure and ground state.", "r²SCAN puts the magnetic metals Cr, Fe and Co too low in energy beside many of their compounds, so one that has been made can seem unstable, most of all where that element is among its competing phases.", "r²SCAN can give a metal moments that are too large, or that the real one lacks, and can choose the wrong order."], "structure": {"cell": {"a": 12.462, "b": 14.273, "c": 4.115}, "sites": [["La", "4g", 0.1589, 0.1806, 0], ["Fe", "4g", 0.0311, 0.5863, 0], ["Fe", "4g", 0.1492, 0.9014, 0], ["Ga", "2a", 0, 0, 0], ["Ga", "2d", 0, 0.5, 0.5], ["Ga", "4g", 0.0942, 0.7437, 0], ["Ga", "4g", 0.1683, 0.4529, 0], ["Ga", "4h", 0.0241, 0.867, 0.5], ["Ga", "4h", 0.0506, 0.3196, 0.5], ["Ga", "4h", 0.1619, 0.6203, 0.5], ["Ga", "4h", 0.1692, 0.0074, 0.5], ["Ga", "4h", 0.2353, 0.8262, 0.5]], "relaxed_in": "r²SCAN", "starting_structure": "a calculated one from the Materials Project"}, "ground_state": {"method": "r²SCAN", "program": "our DFT code", "energy_above_hull_meV_per_atom": 14, "magnetic_order": "antiferromagnetic"}, "notes_on_the_results": {"notes": ["It was stopped before it finished."]}, "run_times": {"this_calculation": ["VASP, r²SCAN ground state with its core levels, unfinished (88 atoms, 60 k-points, spin-polarised): 16 h on 32 vCPUs (Intel Xeon)."]}}